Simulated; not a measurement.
{"material": "amorphous Zn₀.₆Ho₀.₄O₁.₂ on GaN", "family": "amorphous insulators on GaN and silicon carbide", "design": {"channel": "GaN", "host": "Zn", "guest": "Ho", "share": 0.4, "nitrogen": 0}, "what": "one cell of amorphous Zn₀.₆Ho₀.₄O₁.₂", "formula": "Ho22Zn33O66", "method": "Quenched from the melt with the learned potential PET-MAD, which also gave the vibrations, and relaxed with its cell in r²SCAN (our DFT code). The gap with vibrations is from one snapshot, so its difference from the gap at rest is noisy. A gap is at Γ. It passes over one filled level for every 20 anions, and up to as many empty ones that are spread over fewer than ten atoms. The optical permittivity is from r²SCAN in VASP.", "check_against_measurements": {"summary": "Barriers for holes were compared with 18 photoemission values from three groups, mostly of simple oxides on GaN. A change of insulator within one group's values was 0.63 eV off, against 1.03 eV for predicting no change, but among the metal oxides alone it was hardly better than predicting no change. Barriers for electrons failed the same check (1.6 eV off, no better than no change), and oxynitrides, the interface's own dipole and the other properties are unchecked.", "properties": {"barrier for holes": {"bar": "missed, with an error in a change of 0.63 eV, where 0.5 was allowed and predicting no change gives 1.03", "least_change_taken_as_resolved": "0.65 eV"}}, "failed": {"barrier for electrons": "an error in a change of 1.63 eV, against a bar of 0.50 and 1.60 for predicting no change"}}, "known_limit": "Against 12 measured cases on GaN and SiC, ten of this method's conduction edges were within about 0.8 eV, as often high as low. MgO's was about 3 eV too low, and that of an oxide of Al and Ti 1.5 eV too high. So a change in the barrier for electrons between insulators was no better than predicting none. Where our DFT code holds a lanthanide's 4f shell in the core, it uses pslibrary's PAW files with an added f projector. That projector was set by agreement with VASP, so a repeat in VASP isn't wholly independent.", "caveats": ["The learned potential treated Ho as Y. DFT has Ho with its 4f shell in the core, so the edges leave out any 4f levels.", "By our own rule, a cell is partly crystallised if its cations' strongest Bragg peak is over half a perfect crystal's. Glassy ones have 0.15 to 0.4 of it, and some lie between.", "The hybrid's gaps of these glasses can miss those of real films by about 2 eV either way. Silica's is 9.9 eV against a measured 8.9 (Afanas'ev and Stesmans, 2000), and MgO's barriers on GaN are 2.3 eV for holes and 0.1 for electrons, against a measured 1.2 and 2.8 (Supardan and colleagues, 2019)."], "quench_ps": 14.7, "partly_crystallised": false, "density_g_cm3": 7.039, "optical_permittivity_zz": 3.896, "gap_ev": {"r2scan": 2.262, "hse06": 3.402, "dielectric_dependent_pbe0": 4.194, "dielectric_dependent_pbe0_with_vibrations": 3.869}, "cations": {"Ho": {"anions_around": 6.364, "median_bond_angstrom": 2.278}, "Zn": {"anions_around": 3.97, "median_bond_angstrom": 1.98}}, "largest_force_left_ev_angstrom": 0.027, "structure_from_learned_potential": {"lattice_angstrom": [[11.814, 0.0, 0.0], [0.0, 11.814, 0.0], [0.0, 0.0, 11.814]], "sites_fractional": [["O", 0.1188, 0.2862, 0.0695], ["Zn", 0.7631, 0.7533, 0.8388], ["O", 0.4837, 0.7518, 0.3826], ["Zn", 0.5575, 0.9855, 0.1791], ["Zn", 0.161, 0.1146, 0.0236], ["Zn", 0.3073, 0.6024, 0.883], ["Ho", 0.7509, 0.2506, 0.4939], ["O", 0.1302, 0.0251, 0.166], ["O", 0.5268, 0.4452, 0.3732], ["O", 0.2303, 0.0185, 0.6602], ["Zn", 0.9823, 0.4353, 0.4827], ["Ho", 0.3901, 0.8257, 0.0691], ["Zn", 0.9632, 0.9305, 0.9045], ["Zn", 0.026, 0.6899, 0.9479], ["O", 0.7545, 0.3155, 0.317], ["O", 0.4005, 0.9614, 0.2079], ["Ho", 0.3089, 0.3059, 0.8791], ["O", 0.0482, 0.9049, 0.7692], ["Ho", 0.8525, 0.9236, 0.3649], ["Zn", 0.6446, 0.2142, 0.9482], ["O", 0.8975, 0.6526, 0.8322], ["Ho", 0.8544, 0.5512, 0.6714], ["Ho", 0.7337, 0.1464, 0.2273], ["Zn", 0.7913, 0.6763, 0.4707], ["Ho", 0.0876, 0.7256, 0.4526], ["O", 0.16, 0.7501, 0.6256], ["Ho", 0.6414, 0.753, 0.2849], ["Zn", 0.1467, 0.9909, 0.5102], ["O", 0.0593, 0.7462, 0.2693], ["O", 0.1635, 0.2519, 0.7702], ["Zn", 0.5998, 0.4855, 0.5279], ["O", 0.4877, 0.9258, 0.5135], ["Ho", 0.651, 0.4545, 0.2356], ["O", 0.2733, 0.5187, 0.2307], ["O", 0.8562, 0.3831, 0.5591], ["O", 0.5015, 0.3854, 0.1234], ["O", 0.2523, 0.6338, 0.4415], ["Ho", 0.9171, 0.6202, 0.2357], ["O", 0.2497, 0.9528, 0.3938], ["O", 0.3126, 0.1469, 0.9942], ["O", 0.2879, 0.5572, 0.7241], ["O", 0.1653, 0.6925, 0.8623], ["Ho", 0.4471, 0.278, 0.4048], ["Zn", 0.1162, 0.4522, 0.0207], ["Zn", 0.9566, 0.8568, 0.6308], ["Zn", 0.6138, 0.0048, 0.455], ["O", 0.4954, 0.0303, 0.7491], ["Zn", 0.9003, 0.3507, 0.2371], ["O", 0.8964, 0.2134, 0.146], ["O", 0.5442, 0.6115, 0.1991], ["O", 0.3076, 0.2154, 0.2616], ["O", 0.9936, 0.4253, 0.9096], ["Zn", 0.1258, 0.6093, 0.7186], ["O", 0.5894, 0.3256, 0.5524], ["Zn", 0.4198, 0.0691, 0.8934], ["Ho", 0.7189, 0.0021, 0.7273], ["Zn", 0.7801, 0.3086, 0.7852], ["O", 0.5516, 0.191, 0.286], ["O", 0.0404, 0.4881, 0.6507], ["O", 0.7139, 0.8235, 0.4604], ["O", 0.6407, 0.8159, 0.7408], ["O", 0.9278, 0.2402, 0.7738], ["O", 0.0858, 0.1515, 0.5413], ["Zn", 0.3894, 0.5015, 0.0966], ["Ho", 0.5306, 0.2116, 0.6899], ["O", 0.285, 0.3806, 0.4803], ["O", 0.6638, 0.9753, 0.3042], ["O", 0.7303, 0.6756, 0.991], ["O", 0.6607, 0.1028, 0.5714], ["O", 0.3941, 0.7936, 0.6808], ["O", 0.8518, 0.1143, 0.3908], ["Zn", 0.5802, 0.662, 0.0414], ["O", 0.4854, 0.2313, 0.9007], ["O", 0.0314, 0.5462, 0.3808], ["O", 0.0389, 0.3152, 0.3318], ["Zn", 0.0391, 0.3652, 0.7572], ["Ho", 0.0318, 0.0938, 0.7256], ["O", 0.4241, 0.6479, 0.9958], ["O", 0.7971, 0.9156, 0.8884], ["Ho", 0.5583, 0.752, 0.5727], ["O", 0.4027, 0.1619, 0.5443], ["O", 0.2295, 0.7766, 0.112], ["O", 0.375, 0.9045, 0.904], ["O", 0.0433, 0.5853, 0.0848], ["Zn", 0.4931, 0.8624, 0.795], ["Ho", 0.7886, 0.8607, 0.0696], ["Ho", 0.4125, 0.5874, 0.3528], ["O", 0.6925, 0.6055, 0.5837], ["Zn", 0.1913, 0.4841, 0.3866], ["Ho", 0.9476, 0.2516, 0.97], ["Ho", 0.2252, 0.8514, 0.7674], ["Ho", 0.2445, 0.2348, 0.6002], ["O", 0.9241, 0.7038, 0.5622], ["O", 0.821, 0.7801, 0.2355], ["O", 0.5922, 0.8341, 0.1098], ["Zn", 0.3656, 0.4601, 0.6178], ["Ho", 0.8247, 0.5071, 0.9548], ["O", 0.0121, 0.9034, 0.4702], ["O", 0.8514, 0.9942, 0.182], ["Zn", 0.9932, 0.1819, 0.4174], ["O", 0.7716, 0.3151, 0.9679], ["O", 0.8317, 0.475, 0.1485], ["Zn", 0.2672, 0.0505, 0.2646], ["Zn", 0.9829, 0.0819, 0.1696], ["O", 0.8817, 0.003, 0.6555], ["Ho", 0.4527, 0.2125, 0.1246], ["Zn", 0.3896, 0.005, 0.6119], ["O", 0.7467, 0.5946, 0.3365], ["O", 0.7513, 0.4637, 0.7904], ["Zn", 0.3944, 0.8879, 0.3795], ["Zn", 0.1662, 0.2874, 0.2261], ["O", 0.2761, 0.4615, 0.9734], ["O", 0.9764, 0.8263, 0.0314], ["Zn", 0.0925, 0.8577, 0.1503], ["Zn", 0.3117, 0.6744, 0.5967], ["Zn", 0.1727, 0.6421, 0.1809], ["O", 0.0285, 0.0832, 0.9324], ["O", 0.6114, 0.1093, 0.0776], ["O", 0.689, 0.1744, 0.7899], ["O", 0.3789, 0.325, 0.7089], ["O", 0.4578, 0.5823, 0.5499]]}, "structure_after_r2scan": {"lattice_angstrom": [[11.638, -0.109, -0.394], [-0.109, 11.871, -0.083], [-0.394, -0.083, 11.698]], "sites_fractional": [["O", 0.1332, 0.289, 0.0602], ["Zn", 0.7677, 0.7586, 0.8428], ["O", 0.4728, 0.7421, 0.3729], ["Zn", 0.5626, 0.9823, 0.1709], ["Zn", 0.1704, 0.1164, 0.0237], ["Zn", 0.3091, 0.6034, 0.8753], ["Ho", 0.7327, 0.2543, 0.4847], ["O", 0.1403, 0.0184, 0.1582], ["O", 0.5211, 0.4444, 0.3693], ["O", 0.2307, 0.0175, 0.6595], ["Zn", 0.955, 0.4524, 0.4897], ["Ho", 0.3925, 0.8175, 0.0658], ["Zn", 0.9684, 0.9311, 0.9081], ["Zn", 0.0323, 0.6956, 0.9495], ["O", 0.7607, 0.3197, 0.3083], ["O", 0.4033, 0.9614, 0.2017], ["Ho", 0.3162, 0.3059, 0.8839], ["O", 0.0514, 0.9065, 0.7729], ["Ho", 0.8405, 0.9331, 0.3848], ["Zn", 0.65, 0.219, 0.9542], ["O", 0.8959, 0.6551, 0.8361], ["Ho", 0.8442, 0.5517, 0.6801], ["Ho", 0.7486, 0.1467, 0.2302], ["Zn", 0.7873, 0.6744, 0.472], ["Ho", 0.0765, 0.7178, 0.4535], ["O", 0.1585, 0.7471, 0.6245], ["Ho", 0.6351, 0.7543, 0.2849], ["Zn", 0.1442, 0.9899, 0.5031], ["O", 0.0637, 0.736, 0.2674], ["O", 0.166, 0.2488, 0.7711], ["Zn", 0.593, 0.4866, 0.5342], ["O", 0.4912, 0.9295, 0.5012], ["Ho", 0.6495, 0.4554, 0.2379], ["O", 0.2444, 0.4866, 0.2405], ["O", 0.8329, 0.3916, 0.5602], ["O", 0.5074, 0.3744, 0.1167], ["O", 0.2376, 0.6212, 0.4397], ["Ho", 0.9048, 0.6283, 0.2289], ["O", 0.2494, 0.9573, 0.3896], ["O", 0.3241, 0.1476, 0.9973], ["O", 0.283, 0.5568, 0.7181], ["O", 0.1687, 0.6976, 0.8628], ["Ho", 0.4387, 0.2808, 0.4147], ["Zn", 0.1251, 0.457, 0.0145], ["Zn", 0.9546, 0.8497, 0.6333], ["Zn", 0.5854, 0.0412, 0.4341], ["O", 0.4993, 0.0261, 0.7487], ["Zn", 0.9064, 0.3571, 0.23], ["O", 0.9102, 0.2116, 0.1464], ["O", 0.529, 0.6067, 0.1842], ["O", 0.3174, 0.2175, 0.2617], ["O", 0.9961, 0.4216, 0.9025], ["Zn", 0.1204, 0.6117, 0.7159], ["O", 0.5794, 0.3291, 0.5599], ["Zn", 0.4263, 0.0675, 0.8925], ["Ho", 0.7145, 0.0026, 0.724], ["Zn", 0.7804, 0.3075, 0.786], ["O", 0.5653, 0.1851, 0.3238], ["O", 0.0289, 0.4875, 0.6525], ["O", 0.7073, 0.8171, 0.4606], ["O", 0.6406, 0.816, 0.7402], ["O", 0.9261, 0.2343, 0.7658], ["O", 0.0807, 0.1468, 0.5392], ["Zn", 0.4207, 0.5099, 0.0789], ["Ho", 0.5317, 0.2103, 0.6949], ["O", 0.2795, 0.3718, 0.4854], ["O", 0.6652, 0.9778, 0.3048], ["O", 0.7499, 0.6784, 0.0057], ["O", 0.6564, 0.1111, 0.5734], ["O", 0.3932, 0.802, 0.6681], ["O", 0.8496, 0.1255, 0.4018], ["Zn", 0.5942, 0.669, 0.0336], ["O", 0.4899, 0.227, 0.8941], ["O", 0.0026, 0.5493, 0.38], ["O", 0.0536, 0.3273, 0.3284], ["Zn", 0.0385, 0.3594, 0.7515], ["Ho", 0.0294, 0.0904, 0.72], ["O", 0.4391, 0.6584, 0.9719], ["O", 0.7982, 0.9202, 0.895], ["Ho", 0.5564, 0.7573, 0.5659], ["O", 0.3997, 0.159, 0.5473], ["O", 0.2456, 0.7531, 0.1325], ["O", 0.3762, 0.9048, 0.904], ["O", 0.0301, 0.5797, 0.0763], ["Zn", 0.4946, 0.861, 0.7957], ["Ho", 0.7992, 0.8638, 0.0783], ["Ho", 0.395, 0.5775, 0.3535], ["O", 0.6876, 0.6111, 0.5848], ["Zn", 0.1649, 0.4676, 0.3951], ["Ho", 0.9568, 0.2492, 0.9668], ["Ho", 0.2273, 0.8548, 0.7626], ["Ho", 0.244, 0.2292, 0.6037], ["O", 0.9241, 0.6965, 0.5699], ["O", 0.8187, 0.7884, 0.249], ["O", 0.595, 0.8321, 0.1065], ["Zn", 0.3645, 0.4576, 0.6221], ["Ho", 0.8372, 0.5059, 0.9605], ["O", 0.0104, 0.8937, 0.4713], ["O", 0.8603, 0.9977, 0.1974], ["Zn", 0.9942, 0.2033, 0.4121], ["O", 0.784, 0.3162, 0.9693], ["O", 0.8232, 0.4766, 0.1486], ["Zn", 0.2752, 0.0562, 0.2658], ["Zn", 0.9954, 0.0788, 0.171], ["O", 0.8746, 0.9916, 0.6485], ["Ho", 0.457, 0.2061, 0.1367], ["Zn", 0.3895, 0.9964, 0.6037], ["O", 0.7379, 0.5996, 0.3291], ["O", 0.7461, 0.4617, 0.7954], ["Zn", 0.3883, 0.8803, 0.3676], ["Zn", 0.189, 0.3197, 0.2177], ["O", 0.2871, 0.4672, 0.9734], ["O", 0.9833, 0.8288, 0.0385], ["Zn", 0.1123, 0.8503, 0.1615], ["Zn", 0.3093, 0.672, 0.5943], ["Zn", 0.1641, 0.6257, 0.1898], ["O", 0.0326, 0.085, 0.9269], ["O", 0.6122, 0.1161, 0.087], ["O", 0.6935, 0.1686, 0.799], ["O", 0.3806, 0.3251, 0.7155], ["O", 0.4513, 0.5818, 0.5477]]}, "run_times": ["r²SCAN and HSE06 on the channel's crystal in our DFT code (4 atoms): 11 s on 16 vCPUs (Intel Xeon).", "melt, quench and vibrations of the glass with PET-MAD, 6 runs (121 atoms): 2,553 to 4,402 s each on 4 vCPUs (AMD EPYC).", "r²SCAN relaxation of the glass in our DFT code, 6 runs (121 atoms): 184 to 1,174 s each on 16 vCPUs (AMD EPYC, Intel Xeon).", "levels of the glass in our DFT code, once with HSE06 and twice with dielectric-dependent PBE0, 6 runs (121 atoms): 358 to 782 s each on 16 vCPUs (AMD EPYC, Intel Xeon).", "melt and quench of the insulator on the channel with PET-MAD, 10 runs (298 atoms): 1,143 to 1,943 s each on 16 vCPUs (AMD EPYC).", "r²SCAN relaxation of the stack in our DFT code, 10 runs (388 atoms): 489 to 1,181 s each on 16 vCPUs (AMD EPYC, Intel Xeon)."]}